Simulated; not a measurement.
{"formula": "POBr3", "space_group": "Pnma", "property": "Bader charges", "method": {"name": "r²SCAN+rVV10, with Bader's analysis of the density", "program": "our DFT code", "known_error": "In our tests on over 100 crystals, our DFT code's and VASP's mean charges of an element differed by 0.01 e in the median, and by about 0.3 e at most, in perchlorates, where our DFT code's match a calculation with all the electrons."}, "notes": ["A Bader charge is not an oxidation state: in a salt it's usually smaller, and in an alloy it also counts how the atoms share the space.", "Our own script averages the atoms' charges, and gives any maximum of the density on a bond between two like atoms of a non-metal or metalloid to those atoms.", "The remaining notes are on the crystal's structure and ground state.", "In a crystal of molecules, the gap in r²SCAN+rVV10 was typically 35 to 45% narrower than by G₀W₀ in our tests."], "values": {"mean_charges_e": {"P": 2.24, "O": -1.44, "Br": -0.27}, "mean_basin_volumes_Å3": {"P": 8.5, "O": 19.0, "Br": 36.2}}, "structure": {"cell": {"a": 9.135, "b": 9.71, "c": 6.143}, "sites": [["P", "4c", 0.1954, 0.25, 0.1316], ["O", "4c", 0.3406, 0.25, 0.0292], ["Br", "4c", 0.0186, 0.25, 0.8949], ["Br", "8d", 0.1574, 0.0716, 0.3389]], "relaxed_in": "r²SCAN+rVV10", "starting_structure": "a measured one from the Crystallography Open Database"}, "ground_state": {"method": "r²SCAN+rVV10", "program": "our DFT code", "energy_above_hull_meV_per_atom": 3, "magnetic_order": "none"}, "notes_on_the_results": {"notes": ["The remaining notes are on the crystal's structure and ground state.", "Its volume ends 6% smaller than in the measured structure from which it began. The calculation leaves out thermal and zero-point expansion."]}, "run_times": {"this_property": ["Our DFT code, r²SCAN+rVV10 single point with Bader charges (20 atoms, 72 k-points): 13 s on 16 vCPUs (AMD EPYC)."]}}